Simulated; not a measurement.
{"formula": "La5Bi4Se", "space_group": "Immm", "property": "electric field gradients and quadrupole couplings", "method": {"name": "r²SCAN+rVV10", "program": "dft", "known_error": "In our tests on 74 crystals, 83 quadrupole couplings of various elements lay typically 10% from the measured ones, and within 25% four times in five, though small ones can be far off."}, "notes": ["Spin–orbit coupling is left out, which can move the gradients at and beside Bi. In our tests it moved some heavy elements' by next to nothing, and Bi's in Bi₂Se₃ by over half."], "caution": "Some of these results are doubtful; see the notes after them.", "values": {"sites": null}, "structure": {"cell": {"a": 4.61, "b": 6.539, "c": 23.037}, "sites": [["La", "2a", 0, 0, 0], ["La", "4i", 0, 0, 0.2013], ["La", "4i", 0, 0, 0.4052], ["Bi", "4j", 0.5, 0, 0.0995], ["Bi", "4j", 0.5, 0, 0.3039], ["Se", "2d", 0.5, 0, 0.5]], "relaxed_in": "r²SCAN+rVV10", "starting_structure": "a calculated one from the Alexandria database"}, "ground_state": {"method": "r²SCAN+rVV10", "program": "dft", "energy_above_hull_meV_per_atom": 12, "magnetic_order": "none"}, "notes_on_the_results": {"notes": ["The gradients are for atoms at rest. Vzz is the tensor's principal value of largest size, in 10²¹ V/m², and η its asymmetry. C_Q is the size of eQVzz/h, for ²⁰⁹Bi, which has spin 9/2 and Q = −422 mb (arXiv:2503.19488). A site's number counts its element's sites in the structure's order. None is given as a value, since a gradient at Bi didn't settle.", "At Bi1, Vzz = +2.45 along b (towards a neighbouring La) and η = 0.68, so ²⁰⁹Bi has C_Q = 25.0 MHz and its highest NQR line at 4.01 MHz. A coarser mesh of k-points changes it by 12%.", "The gradient at Bi2 didn't settle, since its Vzz of about +0.83 changes by 0.23 on a coarser mesh of k-points.", "By Löwdin's projections, Bi1's p orbital along the axis of Vzz holds 1.28 electrons, and the two across it 1.29 each on average. These counts move charge from anions to cations, so they compare only between sites with like neighbours, and to about 0.03 electron. In our tests an imbalance of under 0.2 electron followed the gradient poorly.", "Vzz at other sites: La1 +10.1, La2 −1.28, La3 −2.65, Se −2.41.", "At another element's site that isn't called unsure, a coarser mesh of k-points may change the gradient by up to a quarter, or by 0.04 × 10²¹ V/m² where it is small."]}, "run_times": {"this_property": ["r²SCAN+rVV10 single point with electric field gradients, 2 runs (10 atoms, 800 eV cutoff): 67 s (560 k-points) and 2.0 min (1,200 k-points) on 16 vCPUs (AMD EPYC).", "r²SCAN+rVV10 single point (10 atoms, 288 k-points): 19 s on 16 vCPUs (AMD EPYC).", "Together these used 55 vCPU-minutes."]}}